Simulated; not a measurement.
{"formula": "MgSe", "space_group": "F-43m", "property": "point defect", "of": {"defect": "Yb on Mg's site"}, "method": {"name": "r²SCAN+rVV10 supercell at one k-point, searched from several starting structures in PBEsol, corrected for its size, and set against HSE06's band edges", "program": "VASP 6.6.1, with our DFT code for the band edges and the permittivity, and pydefect 0.10.1 for the correction", "known_error": "Levels of a 4f shell weren't checked against measurement, but in r²SCAN Eu's lay 1.1 and 2.9 eV nearer the valence band, in two crystals, than an empirical model of spectra puts them; formation energies were 0.5 eV off for Schottky and Frenkel pairs, nearly all in halides, and a like calculation of neutral oxygen vacancies was 0.8 eV off."}, "notes": ["Charges from +2 to −2 were calculated, in a supercell of 54 atoms whose images lie 12.6 Å apart. There, at one mean-value k-point, away from Γ, VASP relaxed 16 defect structures with PBEsol, and then, with r²SCAN+rVV10, the best at each charge that the defect held. A relaxation stops, often at its first step in the second functional, once it is predicted to gain under 4 meV more in the first or 8 meV in the second, and that gain is counted. One that runs out of steps may have up to 50 meV left. The size correction (after Kumagai and Oba) uses a static permittivity of 6.6.", "An electron that might trap itself beside it wasn't sought. Only the nearest neighbours are listed, so longer bonds may be left out.", "The remaining notes are on the crystal's structure and ground state.", "The gap in r²SCAN+rVV10 is typically 20 to 30% too narrow, by our tests."], "caution": "Some of these results are doubtful; see the notes after them.", "structure": {"cell": {"a": 5.928}, "sites": [["Mg", "4a", 0, 0, 0], ["Se", "4c", 0.25, 0.25, 0.25]], "relaxed_in": "r²SCAN+rVV10", "starting_structure": "a calculated one from the Open Quantum Materials Database"}, "values": {"stable_charges": null, "transition_levels": null, "formation_energy_with_fermi_level_at_valence_band_top_eV": null, "formation_energy_with_fermi_level_in_mid_gap_eV": null}, "ground_state": {"method": "r²SCAN+rVV10", "program": "our DFT code", "energy_above_hull_meV_per_atom": 24, "magnetic_order": "none"}, "notes_on_the_results": {"notes": ["The band edges are HSE06's, by our DFT code, 3.7 eV apart. Aligned by the mean electrostatic potential, HSE06's valence-band top lies 0.34 eV below r²SCAN+rVV10's, and its conduction-band bottom 0.03 eV above r²SCAN+rVV10's, whose gap is 3.30 eV with the supercell's settings. Unless it is said below, a deep level stays put while those edges move, so its depth changes by that edge's shift.", "The defect's levels aren't settled, since at a charge of −2 a run didn't finish or didn't settle.", "The study goes on without counting those runs of the defect, so none of the numbers below is settled. That leaves no calculated state at a charge of −2, though one there may be stable. It may lie far lower, so any formation energy below may be far too high, and any charge beyond those that were calculated is a guess. As the Fermi level rises through the gap, the defect's charge goes from +1 to 0. (+1/0) lies 1.40 eV above the valence-band top and 2.27 eV below the conduction-band bottom.", "At a charge of 0, it has 4 Se at 2.73 Å, where Mg had 4 Se at 2.57 Å. At a charge of +1, with one unpaired electron and 75% of the atoms' spin on one Yb, it has 4 Se at 2.70 Å, where Mg had 4 Se at 2.57 Å.", "Formation energy, not settled: 1.16 eV with the Fermi level in mid-gap (−0.24 eV at the valence-band top and 1.16 eV at the conduction-band bottom), under the conditions of growth that favour the defect most, with chemical potentials, counted from the elements at 0 K, of −1.69 eV for Yb and 0.00 eV for Mg, in equilibrium with solid YbSe from the Materials Project. Where the energy is below zero, the defect would form until it had moved the Fermi level.", "At a charge of +1 the defect can capture an electron from the conduction-band bottom, which frees 2.27 eV. Its luminescence isn't settled, since its levels aren't, so these numbers are only for information. The atoms then move, by 0.7 amu^½ Å in mass-weighted distance, and give 0.21 eV to phonons, so the emission peaks at 2.05 eV. Of that relaxation, 0.14 eV is the correction for the cell's size, mostly for the ions' polarisation beyond it. The motion and its forces are only those within the cell. They relax too little within the cell for the phonons' energy to be told from noise, but by a classical estimate the band is 0.25 eV wide at half its height at 300 K. As it came, that energy is 33 meV, for a Huang–Rhys factor of 6.5, which is only for information. The two states' parabolas cross 4.9 eV up, which is the classical barrier to capture without light. Any error in HSE06's gap passes into these energies.", "At a charge of −2 at least one starting structure didn't settle, or rearranged the whole cell, and is left out. Where Yb has a partly filled d or f shell, its levels are less sure, since r²SCAN misplaces such a shell. Spin–orbit coupling is left out, though it is strong in the f shell of Yb. Not every starting structure settled in the search for a distortion that traps a hole at a charge of 0, so a lower state at a charge of +1 may have been missed.", "The remaining notes are on the crystal's structure and ground state.", "The crystal lies 24 meV per atom above another structure of this formula, a measured one (COD 9008673) in space group Fm-3m."]}, "run_times": {"this_property": ["Our DFT code, r²SCAN single point, 2 runs (2 atoms): 3 s (9×9×9 k-mesh) and 4 s (6×6×6 k-mesh) on 4 vCPUs (AMD EPYC).", "Our DFT code, r²SCAN single point with band energies, 2 runs (2 atoms, 6×6×6 k-mesh): 3 s (bands at 45 k-points) and 5 s (bands at 2 k-points) on 4 vCPUs (AMD EPYC).", "Our DFT code, HSE06 single point with band energies (2 atoms, 5×5×5 k-mesh, bands at 2 k-points): 7 s on 16 vCPUs (AMD EPYC).", "Our DFT code, r²SCAN single point with band energies (2 atoms, 7×7×7 k-mesh, bands at 4 k-points): 3 s on 4 vCPUs (Intel Xeon 6975P-C).", "Our DFT code, r²SCAN DFPT Γ-point phonons, permittivity and Born charges with their ground state (2 atoms, 6×6×6 k-mesh, further k-points of its own for the field's response): 8 s on 4 vCPUs (Intel Xeon Platinum 8488C).", "pydefect, finite-size charge corrections, 17 runs: 1 to 4 s each on 4 vCPUs, summing to 44 s.", "Its runs, timed or not, include those on the perfect crystal, and any on an element, but not those behind its hull of competing phases."]}}